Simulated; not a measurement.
{"formula": "C3HI2NS", "space_group": "P2_1/c", "property": "spin–orbit splittings at the band edges", "method": {"name": "r²SCAN with spin–orbit coupling", "program": "dft", "known_error": "In our tests on 11 semiconductors with no atom heavier than tellurium, r²SCAN's split-off energies were typically 5% under the measured ones (in Carrier and Wei, arXiv:cond-mat/0403409), while its gaps are usually too narrow, and its spin splittings have had only one test against measurement (Sakano et al., arXiv:1205.3005)."}, "notes": ["The bands, and so the gap, were made self-consistent with spin–orbit coupling, with no atom moved.", "The crystal has an inversion, which with time reversal keeps every level twofold, so no band's spins are split.", "Coordinates of k are in the reciprocal axes of the conventional cell.", "The remaining notes are on the crystal's structure and ground state.", "In a crystal of molecules, the gap in r²SCAN+rVV10 was typically 35 to 45% narrower than by G₀W₀ in our tests."], "values": {"r²SCAN_gap_without_the_coupling_eV": 3.09, "r²SCAN_gap_with_the_coupling_eV": 3.06, "valence_top_at": "near k = (0.33, 0, −0.67)", "conduction_bottom_at": "near k = (0, 0.17, 0)", "valence_spin_splitting_meV": 0, "valence_spin_splitting_coefficient_α_eV_Å": 0, "conduction_spin_splitting_meV": 0, "conduction_spin_splitting_coefficient_α_eV_Å": 0}, "structure": {"cell": {"a": 7.27, "b": 13.461, "c": 7.842, "beta": 117.65}, "sites": [["C", "4e", 0.0781, 0.1723, 0.3337], ["C", "4e", 0.153, 0.0836, 0.307], ["C", "4e", 0.3662, 0.2277, 0.3409], ["H", "4e", 0.0666, 0.682, 0.1607], ["N", "4e", 0.1995, 0.2467, 0.8519], ["S", "4e", 0.3867, 0.1027, 0.3059], ["I", "4e", 0.0043, 0.5534, 0.7493], ["I", "4e", 0.4042, 0.674, 0.6364]], "relaxed_in": "r²SCAN+rVV10", "starting_structure": "a measured one from the Crystallography Open Database"}, "ground_state": {"method": "r²SCAN+rVV10", "program": "dft", "energy_above_hull_meV_per_atom": 386, "magnetic_order": "none"}, "notes_on_the_results": {"notes": ["Without the coupling, neither edge is a threefold level that lies clear of the other bands, so no split-off energy is given."]}, "run_times": {"this_property": ["r²SCAN single point (32 atoms, 18 k-points): 18 s on 4 vCPUs (Intel Xeon).", "r²SCAN single point (32 atoms, 60 k-points): 26 s on 16 vCPUs (Intel Xeon).", "r²SCAN single point with band energies, 3 runs (32 atoms, 18 k-points): from 14 s (bands at 12 k-points) to 50 s (bands at 74 k-points) on 16 vCPUs (Intel Xeon), summing to 97 s.", "r²SCAN+SOC single point with band energies (32 atoms, 18 k-points, with a search for the band edges over many further k-points): 2.2 min on 16 vCPUs (Intel Xeon).", "Together these used 69 vCPU-minutes."]}}